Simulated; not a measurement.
{"film": "amorphous In–Ga–Zn oxide (In:Ga:Zn = 2:1:3)", "defect": "two H in an oxygen vacancy", "method": "Plane-wave PAW DFT in VASP 6.6.1, with the potentials In_d, Ga_d_GW, Zn, O and H, at 450 eV, in a periodic amorphous cell of about 72 metal atoms, made self-consistent at the one k-point (¼, ¼, ¼). Each run begins with a rough one in PBEsol, which in a charged cell gives a BRMIX warning, as it starts from neutral atoms. Every run is a single point at a structure that r²SCAN relaxed in our DFT code, in a cell that a learned potential had quenched. A defect's structure is a minimum from a search about one site. It needn't be the lowest there, nor its charge the stable one. The cell has one defect for about 100 O, and a uniform background cancels any charge. Its O are matched to the perfect film's by the least movement, which also names any vacant site, and a distance from the defect is from the nearest of that site and its H. r²SCAN and LAK are meta-GGAs, and HSE06 is a screened hybrid. A quadrupole coupling, as NMR sees it, is C_Q = eQV_zz/h, where V_zz is the largest principal value in size of the electric field gradient at the nucleus, with the atoms at rest and no spin. η is that tensor's asymmetry, from 0 to 1, and near 1 the sign of C_Q means little. Q is 2.85783 for ²H, −25.58 for ¹⁷O, 772 for ¹¹⁵In, 107 for ⁷¹Ga and 122 for ⁶⁷Zn, in mb (Pyykkö, Mol. Phys. 116, 1328, 2018), the last good to 8%. The cores are frozen, so their polarisation is left out. The atoms described are any H, any hydroxyl's O, the nearest metal to any H on metal and, where electrons are trapped, the nearby metal or pair of metals whose spheres gain most s electrons in r²SCAN. Beside an H, those must also match the metals that hold the electrons in our DFT code. If that leaves no O or no metal, the most changed one is added, which is that within 4 Å whose 1s level the defect moves most, up or down. In, Ga and Zn count as bonded to O within 2.65, 2.35 and 2.5 Å, and to H within 2.45, 2.2 and 2.25, and H to O within 1.3.", "film's_making": "The film is modelled by 7 cubic, periodic and stoichiometric cells of 162 atoms, with no surface and no hydrogen of their own. A learned potential cooled each from a melt, at 10 K/ps from 1,900 to 700 K, at no pressure. 3 more of this film's cells were dropped for beginning to crystallise. r²SCAN relaxed the cells to zero pressure, though a cube keeps a shear stress of about 1 GPa, and aged them: it put a vacancy (neutral, and +2) or a proton at each O, or a hydride beside each metal atom, relaxed, undid that and relaxed again, and kept any form that was over 0.04 eV lower with no O–O or metal–metal bond. A wider search can still find lower ones. A sputtered or ALD film isn't made so, and its structure may differ.", "known_errors": "Against PySCF's r²SCAN with all electrons in 11 small molecules, the gradients at In, Ga and Zn were on average 10 to 12% too small with the usual potentials, and 2 to 4% with semicore ones, which free the next s and p shells. With either they were about 4% too small at O, and 3% too large at H. In four cells of amorphous InGaZnO₄, semicore potentials raised In's by 10%, Ga's by 9% and Zn's by 4%. No value here is corrected for that. In five defects' cells with the usual potentials, a cutoff of 600 eV or four k-points moved an element's in r²SCAN by under 1% on average. No larger cell was tried, and no second code has repeated a film.", "lab_check": "Against seven measured couplings of Zn, Ga and O in crystalline oxides and hydroxides, r²SCAN's median miss was 20%, which misses our bar of 15%, LAK's 20% and HSE06's 18%. r²SCAN's were 20 to 26% too small at three Ga, 43% at the one Zn, and up to 17% too large at three O. With semicore potentials, which we tried afterwards, its median miss was 18%. We found none at In or H, or in a film.", "series": "Quadrupole couplings: pairs of H in oxygen vacancies in amorphous In–Ga–Zn oxide (In:Ga:Zn = 2:1:3)", "cell": {"name": "cell 3, site 135", "atoms_with_no_defect": "In24 Ga12 Zn36 O90", "side_Å": 12.69, "film's_density_g/cm³": 6.06}, "charge": "0", "hydrogen_is": "two H on metals", "metals_about_the_vacant_site_in_the_perfect_film": "In4", "atoms_within_4_Å_of_the_defect_or_described_below,_by_their_numbers_in_this_cell,_xyz_in_Å": "the vacant site: -0.44 -0.27 0.58; H 161: 0.00 0.00 0.00; H 162: -0.12 -1.52 1.83; In 14: -1.86 -1.66 1.84; In 6: -0.32 -0.50 -1.73; In 2: 1.32 0.71 1.41; O 83: -2.81 -0.19 0.61; O 88: 2.15 -1.17 1.18; In 3: 1.20 -1.76 4.03; O 87: -1.42 1.68 -1.40; O 139: -0.37 -3.42 3.64; Zn 71: 1.53 -2.51 0.01; O 101: -0.26 2.05 1.89; O 144: 0.77 0.26 3.66; O 109: 1.55 2.29 -0.17; In 20: -1.83 2.17 0.53; Zn 69: -0.41 -4.35 1.92; O 102: 2.12 -0.70 -1.79; O 155: 0.08 -2.59 -1.34; O 73: -1.98 -3.61 0.88; O 136: -2.31 -0.19 3.41; O 143: 1.27 -4.26 0.99; In 18: 0.40 2.63 -1.89; Zn 38: -0.93 1.25 3.50; O 145: 0.42 0.88 -3.22; Zn 56: -3.47 -0.47 -1.22; O 77: -2.16 -1.02 -2.60; O 119: 2.93 -2.72 3.31; O 129: -3.35 -2.86 2.94; Zn 63: -3.81 0.60 2.12; Zn 54: -1.41 -3.80 -0.98; Ga 34: 3.80 -1.66 1.83; Zn 55: 0.79 3.77 0.95", "about_this_form": ["The perfect film here is a lower form of the cell, to which the search for this defect led."], "nuclei": [{"nucleus": "²H of atom 161", "is": "an H on metal", "neighbours_(and_how_many_O_each_metal_has)": "In at 1.83 Å (5 O), In at 2.05 Å (5 O); nearest O at 2.61 and 2.72 Å", "C_Q_MHz": {"r²SCAN": 0.061, "LAK": 0.063, "HSE06": 0.063}, "η": {"r²SCAN": 0.06, "LAK": 0.06, "HSE06": 0.06}}, {"nucleus": "²H of atom 162", "is": "an H on metal", "neighbours_(and_how_many_O_each_metal_has)": "In at 1.74 Å (4 O); nearest O at 2.39 and 2.64 Å", "C_Q_MHz": {"r²SCAN": 0.057, "LAK": 0.059, "HSE06": 0.057}, "η": {"r²SCAN": 0.02, "LAK": 0.02, "HSE06": 0.02}}, {"nucleus": "¹⁷O of atom 136", "is": "the most changed O within 4 Å", "neighbours_(and_how_many_O_each_metal_has)": "Zn at 2.00 Å (4 O), In at 2.07 Å (4 O), Zn at 2.13 Å (4 O), In at 2.20 Å (4 O)", "from_the_defect_Å": 3.01, "in_the_perfect_film": "Zn at 1.97 Å (4 O), In at 2.05 Å (4 O), In at 2.13 Å (6 O)", "moved_from_there_Å": 0.16, "in_the_perfect_film_in_r²SCAN": {"C_Q_MHz": -4.25, "η": 0.95}, "C_Q_MHz": {"r²SCAN": -3.4, "LAK": -3.2, "HSE06": -3.59}, "η": {"r²SCAN": 0.39, "LAK": 0.37, "HSE06": 0.4}}, {"nucleus": "¹¹⁵In of atom 6", "is": "the nearest metal to an H on metal", "neighbours": "O at 2.10, 2.16, 2.16, 2.45 and 2.47 Å; H at 1.83 Å; nearest metal Zn at 3.03 Å", "from_the_defect_Å": 1.83, "in_the_perfect_film": "O at 2.13, 2.16, 2.18, 2.22, 2.33 and 2.38 Å; nearest metal Zn at 3.04 Å", "moved_from_there_Å": 0.1, "in_the_perfect_film_in_r²SCAN": {"C_Q_MHz": 125, "η": 0.9}, "C_Q_MHz": {"r²SCAN": 218, "LAK": 217, "HSE06": 226}, "η": {"r²SCAN": 0.74, "LAK": 0.75, "HSE06": 0.72}}, {"nucleus": "¹¹⁵In of atom 14", "is": "the nearest metal to an H on metal", "neighbours": "O at 2.15, 2.18, 2.20 and 2.21 Å; H at 1.74 Å; nearest metal Zn at 3.00 Å", "from_the_defect_Å": 1.74, "in_the_perfect_film": "O at 2.13, 2.16, 2.18, 2.23, 2.25 and 2.34 Å; nearest metal Zn at 3.04 Å", "moved_from_there_Å": 0.14, "in_the_perfect_film_in_r²SCAN": {"C_Q_MHz": 155, "η": 0.67}, "C_Q_MHz": {"r²SCAN": -286, "LAK": -283, "HSE06": -294}, "η": {"r²SCAN": 0.81, "LAK": 0.81, "HSE06": 0.82}}], "other_atoms_within_4_Å": {"columns": "the atom (and its neighbours), its distance from the defect in Å, C_Q in MHz in the perfect film in r²SCAN, the same here in r²SCAN, LAK and HSE06, and η here in r²SCAN", "rows": ["In 2 (5 O and 1 H, was 6 O) 2.06 146 -238 -237 -252 0.58", "O 83 (In2Zn2) 2.38 1.89 2.50 2.28 2.66 0.55", "O 88 (InGaZn, was In2GaZn) 2.39 3.55 5.13 4.83 5.31 0.31", "In 3 (5 O, was 6 O) 2.58 145 -198 -196 -209 0.93", "O 87 (In3Zn) 2.61 1.95 -2.08 -1.97 -2.23 0.98", "O 139 (In2Zn2, was In2Zn) 2.64 3.55 -1.73 -1.65 -1.79 0.55", "Zn 71 (4 O) 2.66 -25.1 -24.4 -24.9 -25.4 0.93", "O 101 (In2Zn2) 2.67 1.63 -1.61 -1.48 -1.76 0.73", "O 144 (In2Zn2) 2.70 3.24 -3.37 -3.21 -3.50 0.97", "O 109 (In2Zn2) 2.78 2.21 -2.75 -2.55 -2.91 0.17", "In 20 (5 O) 2.80 258 -347 -344 -369 0.91", "Zn 69 (4 O) 2.85 23.6 12.8 13.1 12.9 0.41", "O 102 (InZn3) 2.87 -2.61 -2.66 -2.54 -2.75 0.81", "O 155 (InZn3) 2.91 -1.74 -2.06 -1.93 -2.15 0.62", "O 73 (InZn3) 2.95 -1.64 -1.84 -1.79 -1.81 0.52", "O 143 (InZn3) 3.20 1.59 1.28 1.19 1.36 0.19", "In 18 (6 O) 3.26 185 281 280 296 0.18", "Zn 38 (4 O) 3.33 21.6 19.1 19.5 19.4 0.75", "O 145 (In2Zn2) 3.37 -1.74 -1.59 1.54 -1.65 0.95", "Zn 56 (4 O) 3.53 13.9 10.2 10.5 10.7 0.66", "O 77 (In2Zn) 3.53 4.06 3.94 3.67 4.12 0.72", "O 119 (In2GaZn) 3.60 -2.08 -2.95 -2.82 -3.13 0.45", "O 129 (InZn3) 3.67 -3.24 -2.66 -2.62 -2.63 0.43", "Zn 63 (4 O) 3.81 18.0 27.4 27.7 28.2 0.79", "Zn 54 (4 O) 3.85 -14.8 -13.9 -14.1 -14.7 0.45", "Ga 34 (5 O) 3.93 10.6 -5.9 -6.1 -6.1 0.73", "Zn 55 (5 O, was 4 O) 3.97 -28.2 -32.3 -32.5 -33.7 0.64"]}, "run_times": ["r²SCAN ground state, with core levels and field gradients, in VASP, 2 runs (162 to 163 atoms): 704 to 847 s each on 16 vCPUs (AMD EPYC, Intel Xeon).", "LAK ground state, with core levels and field gradients, in VASP (163 atoms): 816 s on 16 vCPUs (Intel Xeon).", "HSE06 ground state, with core levels and field gradients, in VASP (163 atoms): 3,647 s on 16 vCPUs (AMD EPYC)."]}